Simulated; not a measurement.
{"formula": "Pd3AgAu12", "space_group": "P4/mmm", "property": "electric field gradients and quadrupole couplings", "method": {"name": "r²SCAN", "program": "dft", "known_error": "In our tests on 74 crystals, 83 quadrupole couplings of various elements lay typically 10% from the measured ones, and within 25% four times in five, though small ones can be far off."}, "notes": ["Spin–orbit coupling is left out, which can move the gradients at and beside Au. In our tests it moved some heavy elements' by next to nothing, and Bi's in Bi₂Se₃ by over half."], "caution": "Some of these results are doubtful; see the notes after them.", "structure": {"cell": {"a": 4.088, "c": 16.253}, "sites": [["Pd", "1a", 0, 0, 0], ["Pd", "2g", 0, 0, 0.2483], ["Ag", "1b", 0, 0, 0.5], ["Au", "1c", 0.5, 0.5, 0], ["Au", "1d", 0.5, 0.5, 0.5], ["Au", "2h", 0.5, 0.5, 0.2481], ["Au", "4i", 0, 0.5, 0.124], ["Au", "4i", 0, 0.5, 0.3723]], "relaxed_in": "r²SCAN", "starting_structure": "a calculated one from the Alexandria database"}, "values": {"sites": null}, "ground_state": {"method": "r²SCAN", "program": "dft", "energy_above_hull_meV_per_atom": 3, "magnetic_order": "none"}, "notes_on_the_results": {"notes": ["The gradients are for atoms at rest. Vzz is the tensor's principal value of largest size, in 10²¹ V/m², and η its asymmetry. C_Q is the size of eQVzz/h, for ¹⁹⁷Au, which has spin 3/2 and Q = +547 mb (Stone, IAEA, INDC(NDS)-0833, 2021). A site's number counts its element's sites in the structure's order. None is given as a value, since a gradient at Au didn't settle.", "At Au1, Vzz = +2.96 along c and η = 0, so ¹⁹⁷Au has C_Q = 39.2 MHz and its NQR line at 19.6 MHz.", "At Au2, Vzz = −3.72 along c and η = 0, so ¹⁹⁷Au has C_Q = 49.2 MHz and its NQR line at 24.6 MHz. A coarser mesh of k-points changes it by 5%.", "At Au3, Vzz = +3.08 along c and η = 0, so ¹⁹⁷Au has C_Q = 40.8 MHz and its NQR line at 20.4 MHz.", "At Au4, Vzz = +3.28 at right angles to c and η = 0.02, so ¹⁹⁷Au has C_Q = 43.3 MHz and its NQR line at 21.7 MHz. A coarser mesh of k-points changes it by 9%.", "The gradient at Au5 didn't settle, since its Vzz of about +0.41 changes by 0.22 on a coarser mesh of k-points.", "By Löwdin's projections, Au2's d orbitals hold 9.79 electrons, and dxy + dx²−y² − (dxz + dyz)/2 − dz² is +0.01, with z along the axis of Vzz; Au3's d orbitals hold 9.76 electrons, and dxy + dx²−y² − (dxz + dyz)/2 − dz² is +0.01, with z along the axis of Vzz; Au4's d orbitals hold 9.76 electrons, and dxy + dx²−y² − (dxz + dyz)/2 − dz² is +0.01, with z along the axis of Vzz. These counts move charge from anions to cations, so they compare only between sites with like neighbours, and to about 0.03 electron. A positive imbalance makes Vzz more positive, but uneven p orbitals, which aren't counted, often outweigh it.", "Vzz at other sites: Pd1 −0.16, Pd2 −0.04, Ag −0.23. Vzz at Pd and Ag is unsure, since it changes much with the k-points.", "At another element's site that isn't called unsure, a coarser mesh of k-points may change the gradient by up to a quarter, or by 0.04 × 10²¹ V/m² where it is small."]}, "run_times": {"this_property": ["r²SCAN single point with electric field gradients (16 atoms, 676 k-points, 800 eV cutoff): 58 s on 16 vCPUs (Intel Xeon).", "r²SCAN single point with electric field gradients (16 atoms, 324 k-points, 800 eV cutoff): 2.5 min on 4 vCPUs (Intel Xeon).", "r²SCAN single point (16 atoms, 768 k-points): 23 s on 16 vCPUs (AMD EPYC).", "Together these used 32 vCPU-minutes."]}}